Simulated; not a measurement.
{"material": "amorphous W₆₀Zr₂₆Ta₁₄", "nominal_atomic_percent": {"Ta": 14.0, "W": 60.0, "Zr": 26.0}, "how_its_cells_were_made": "The learned potential PET-MAD-S 1.6 cooled 6 melts of about 100 atoms (starting temperature 2800 to 3200 K) at 22 to 25 K/ps, with its pressure corrected to DFT's, to 45% of their starting temperature, and then to 300 K in a few ps. VASP, in r²SCAN at one k-point, without spin, then relaxed each glass's atoms and volume at 0 K. So fast a quench leaves more disorder than a real glass has, and the composition may really crystallise or unmix.", "cell": "Number 1 of 6. One cell's values scatter about the glass's.", "atoms_in_the_cell": {"Ta": 14, "W": 60, "Zr": 26}, "structure": {"method": "A learned potential's quench, relaxed in r²SCAN by VASP.", "cubic_cell_side_angstrom": 12.259, "positions_angstrom": {"Ta": [[10.86, 10.39, 9.82], [7.62, 1.8, 9.03], [8.47, 6.08, 11.99], [1.32, 5.13, 12.13], [12.19, 12.22, 11.66], [0.23, 2.72, 10.86], [3.48, 8.45, 9.71], [1.8, 6.94, 7.45], [8.26, 7.75, 4.13], [9.5, 3.51, 8.0], [3.54, 3.53, 1.22], [10.23, 1.77, 0.65], [3.69, 3.59, 10.69], [10.15, 1.09, 10.11]], "W": [[8.77, 3.56, 10.75], [0.22, 0.88, 5.83], [5.64, 0.18, 4.35], [8.12, 5.45, 2.44], [1.59, 8.94, 5.44], [4.92, 8.4, 3.98], [6.41, 4.8, 10.5], [11.93, 5.21, 6.86], [7.66, 0.94, 11.71], [0.38, 12.16, 8.79], [3.81, 6.26, 11.51], [1.27, 7.11, 10.07], [4.1, 10.49, 11.28], [3.96, 2.08, 5.53], [7.11, 7.9, 1.52], [2.61, 4.44, 6.75], [5.78, 5.98, 3.66], [6.05, 7.74, 11.27], [1.18, 6.37, 4.55], [8.98, 9.93, 2.05], [3.68, 6.66, 5.43], [5.72, 2.64, 11.87], [11.34, 7.32, 11.65], [11.65, 10.56, 6.44], [10.36, 3.01, 5.56], [0.22, 6.88, 1.95], [7.93, 4.86, 5.07], [9.57, 11.43, 12.21], [3.84, 9.1, 6.86], [9.11, 3.05, 3.26], [11.44, 11.82, 2.0], [11.69, 2.31, 3.16], [3.34, 4.22, 4.09], [1.11, 9.46, 8.11], [1.83, 8.12, 0.21], [1.12, 4.29, 2.56], [3.7, 10.77, 3.86], [9.38, 6.21, 6.79], [4.62, 11.98, 6.84], [2.15, 11.44, 6.32], [6.08, 9.96, 5.74], [1.79, 4.57, 9.29], [0.97, 2.05, 1.01], [1.91, 8.87, 2.86], [7.07, 11.88, 7.41], [1.3, 10.11, 10.72], [11.62, 9.56, 0.66], [0.81, 11.28, 3.96], [6.4, 10.26, 2.89], [11.5, 7.69, 6.11], [7.89, 3.33, 0.89], [8.2, 11.26, 9.76], [5.78, 5.4, 0.8], [0.85, 3.4, 5.12], [9.88, 7.43, 1.68], [3.13, 11.11, 8.88], [7.17, 4.64, 7.84], [6.83, 10.53, 0.06], [5.36, 4.45, 5.9], [8.91, 8.92, 11.56]], "Zr": [[10.71, 5.55, 3.98], [2.03, 11.15, 1.2], [8.89, 9.3, 7.32], [2.45, 1.63, 8.04], [11.17, 5.08, 9.99], [8.43, 10.78, 4.84], [4.42, 8.99, 1.18], [5.97, 9.61, 8.88], [5.05, 2.8, 8.17], [5.41, 0.26, 10.0], [7.88, 0.42, 2.28], [2.49, 1.36, 3.34], [4.52, 6.0, 8.53], [3.18, 6.38, 2.19], [11.22, 9.02, 3.77], [6.5, 7.2, 6.47], [7.49, 2.01, 5.81], [10.8, 4.57, 0.95], [2.65, 0.86, 11.16], [5.95, 3.01, 3.15], [11.09, 7.76, 8.7], [10.23, 0.26, 4.36], [8.07, 7.03, 9.34], [4.92, 0.27, 1.22], [9.84, 0.29, 7.41], [12.08, 2.68, 7.95]]}}, "density": {"method": "The volume that VASP's r²SCAN gave after the learned potential's quench.", "known_error": "Against 31 measured amorphous metals it was 3% high on average, and its root-mean-square error in a change was 9%.", "g_per_cm3": 14.4}, "resistivity": {"method": "Calculated by the Kubo–Greenwood formula, in r²SCAN without spin, by our plane-wave PAW DFT code, at 500 eV on a shifted 3×3×3 mesh. The formula's delta function is broadened to a half-width of 0.1 eV at 1/e of its height. The conductivity is averaged over the axes. The structure is VASP's relaxed one, with no thermal motion, so the temperature enters only by the Fermi function. Spin–orbit coupling, localisation beyond the cell, and a real sample's impurities, voids and surfaces are left out.", "known_error": "It narrowly missed our bar on 93 measured amorphous metals with under 40% of Mn, Fe and Co. It was about 10% low on average, and the root-mean-square error of the logarithm was 26% (32% among films), against 53% for one constant. By a split made afterwards, the 71 that are based on transition metals give 21% against 28%, with 83% of clearly different pairs in the right order, where our bar is 85%. All ten that measure over 300 µΩ cm came out at 0.4 to 0.7 of that. Only one of the 93 held nitrogen, and none was a boride or phosphide of an early transition metal.", "cautions": ["Some of these results are doubtful; see the notes after them."], "at_300_k_microohm_cm": 152.0, "at_other_broadenings_microohm_cm": {"0.05 eV": 151.0, "0.2 eV": 148.0, "0.4 eV": 143.0}, "notes_on_the_results": {"cautions": ["In this cell, the program found no broadening at which the conductivity is level at 300 K.", "Among the checked alloys that were calculated at 100 to 200 µΩ cm, one constant did as well as this method (22%), so a small difference from another such alloy may not be real."]}}, "density_of_states": {"method": "Our sums over the same levels, in r²SCAN without spin, by our plane-wave PAW DFT code, each broadened by exp(−x²/s²) with s = 0.15 eV, and counting both spins.", "known_error": "It wasn't checked against measurements. A measured Sommerfeld coefficient is larger than the bare one, by the electrons' coupling to vibrations and spins.", "at_the_fermi_level_per_ev_and_atom": 0.81}, "run_times": ["r²SCAN ground state and Kubo–Greenwood sums in our DFT code (100 atoms): 407 s on 16 vCPUs (AMD EPYC)."]}